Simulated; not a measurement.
{"formula": "Ca4PtO6", "space_group": "R-3c", "property": "band gap under pressure", "method": {"name": "r²SCAN, from cells of slightly less and more volume with the shape and atoms relaxed, at 0 K", "program": "dft", "known_error": "In our tests of r²SCAN on nine mostly stiff crystals without moments, the gap's dE/d ln V was on average 1.0 eV from the measured one and its dE/dP 7 meV per GPa, though a soft crystal's error per GPa can be many times that."}, "notes": ["The slopes leave out spin–orbit coupling, which can change them.", "The remaining notes are on the crystal's structure and ground state.", "In our tests on compounds of Rh, Ir, Pd, Pt or Au with oxygen or a halogen, the gap in r²SCAN was typically 30 to 50% narrower than HSE06's, which may itself be too wide."], "structure": {"cell": {"a": 9.317, "c": 11.209}, "sites": [["Ca", "6a", 0, 0, 0.25], ["Ca", "18e", 0.3635, 0, 0.25], ["Pt", "6b", 0, 0, 0], ["O", "36f", 0.0334, 0.1923, 0.3951]], "relaxed_in": "r²SCAN", "starting_structure": "a measured one from the Crystallography Open Database"}, "values": {"gap_slope_with_pressure_meV_per_GPa": 13.8, "gap_slope_with_log_volume_eV": -1.63, "least_direct_gap_slope_with_log_volume_eV": -1.23, "hydrostatic_bulk_modulus_GPa": 118}, "ground_state": {"method": "r²SCAN", "program": "dft", "energy_above_hull_meV_per_atom": 5, "band_gap_eV": 2.86, "band_gap_with_spin_orbit_eV": 2.8, "magnetic_order": "none"}, "notes_on_the_results": {"notes": ["With 2% less and more volume (steps of 0.02 in ln V), and the shape and atoms relaxed, the pressure changes by +2.48 and −2.26 GPa, which is a bulk modulus of 118 GPa. Each 1% of volume changes a by 0.39% and c by 0.21%.", "The r²SCAN gap changes by +32 meV when squeezed and by −33 meV when stretched, so dE/d ln V is −1.63 eV and dE/dP is 13.8 meV per GPa.", "The least direct gap changes by +24 meV when squeezed and by −25 meV when stretched, so its dE/d ln V is −1.23 eV and its dE/dP is 10.3 meV per GPa."]}, "run_times": {"this_property": ["r²SCAN relaxation in a fixed cell, 5 runs (22 atoms, 128 k-points): from 7 s (1 step) to 16 s (3 steps) on 16 vCPUs (AMD EPYC), summing to 62 s.", "r²SCAN single point with band energies, 3 runs (22 atoms, 32 k-points, bands at 24 k-points): 14 to 15 s each on 4 vCPUs (AMD EPYC), summing to 44 s.", "Together these used 19 vCPU-minutes."]}}